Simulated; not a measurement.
{"formula": "LiNi2TeO6", "space_group": "R3", "property": "relaxed structure and formation energy", "method": {"name": "r²SCAN+U (U = 2.4 eV on Ni)", "program": "dft", "known_error": "On oxides and halides with a U in our tests, it missed measured formation enthalpies by 0.03 eV per atom and volumes by 1% on average. Its competing phases and elements may have used any of our builds. Put on one zero, their energies agreed within 0.13 meV per atom in nine of ten, but about one magnetic run in fifty ended in another state."}, "notes": ["A learned potential took the relaxation's first steps, and DFT finished it. No distortion of lower symmetry was looked for, except any that an order of spins or orbitals brings, so the crystal may be unstable against one.", "The values with spin–orbit coupling rest on a further run, with no atom moved and the spins started along c. All the others leave it out.", "The hull is built from a list of measured and predicted phases of these elements, in the same method. Most of those were relaxed by a learned potential and then loosely by DFT, which in a few left the potential's cell as it was.", "The energies of the metals with a U, and of O₂, F₂ and Cl₂, each have a shift that is fitted to measured formation enthalpies.", "A label such as Ni1 counts that element's sites, in the structure's order.", "The formation energy is relative to bcc Li, Ni's fitted energy, trigonal Te and O₂'s fitted energy.", "Our list of phases has no other structure of this formula, so none was compared.", "Its gap is called direct or indirect in the zone of the magnetic cell, which is twice as large as the crystal's primitive cell and folds its bands.", "In our tests on oxides of divalent Mn or Ni, the gap in r²SCAN with a U was mostly too narrow, by up to 1.8 eV.", "r²SCAN+U can choose the wrong magnetic order, or give one to a crystal that really has none."], "caution": "Some of these results are doubtful; see the notes after them.", "structure": {"cell": {"a": 5.03, "c": 14.016}, "sites": [["Li", "3a", 0, 0, 0], ["Ni", "3a", 0, 0, 0.2078], ["Ni", "3a", 0, 0, 0.7207], ["Te", "3a", 0, 0, 0.5234], ["O", "9b", 0.0108, 0.3606, 0.7885], ["O", "9b", 0.0453, 0.6888, 0.278]], "relaxed_in": "r²SCAN+U (U = 2.4 eV on Ni)", "before_relaxation": {"source": "a calculated one from the Alexandria database", "space_group": "R3", "cell": {"a": 5.113, "c": 14.096}, "sites": [["Li", "3a", 0, 0, 0], ["Ni", "3a", 0, 0, 0.2085], ["Ni", "3a", 0, 0, 0.7186], ["Te", "3a", 0, 0, 0.5211], ["O", "9b", 0.0089, 0.3576, 0.7865], ["O", "9b", 0.0489, 0.6856, 0.2783]]}}, "values": {"formation_energy_eV_per_atom": -1.352, "energy_above_hull_meV_per_atom": 29, "band_gap_eV": 0.79, "gap_is_direct": false, "least_direct_gap_eV": 0.85, "density_g_per_cm3": 5.64, "volume_Å3_per_atom": 10.24, "magnetic_order": "antiferromagnetic", "kind_of_order_is_decided_in_this_method": true, "net_moment_μB_per_formula_unit": 0.0, "formation_energy_with_spin_orbit_eV_per_atom": -1.345, "band_gap_with_spin_orbit_eV": 0.79, "dimensions_of_bonding": 3, "is_polar": true, "nearest_neighbours_Å": {"Te–O": 1.92, "Ni–O": 1.96, "Li–O": 2.0}, "neighbours": {"Li": "6 O (3 at 2.00 and 3 at 2.33 Å) [LiO₆ octahedron, uneven bonds, angles 72 to 106°]", "Ni1": "6 O (3 at 1.96 and 3 at 1.99 Å) [NiO₆ octahedron, angles 82 to 97°]", "Ni2": "6 O (3 at 2.02 and 3 at 2.15 Å) [NiO₆ octahedron, angles 75 to 100°]", "Te": "6 O (3 at 1.92 and 3 at 1.95 Å) [TeO₆ octahedron, angles 84 to 97°]", "O1": "1 Te at 1.92 Å, 2 Ni at 1.99 and 2.02 Å and 1 Li at 2.33 Å", "O2": "1 Te at 1.95 Å, 2 Ni at 1.96 and 2.15 Å and 1 Li at 2.00 Å"}, "shortest_distances_of_other_pairs_Å": {"Li–Ni": 2.91, "Ni–Ni": 3.62}, "lowest_mixture_of_other_formulas": [{"formula": "Ni3TeO6", "space_group": "R3", "share_of_atoms": 0.625, "formation_energy_eV_per_atom": -1.263, "structure_is_from": "the Materials Project"}, {"formula": "Li2TeO4", "space_group": "P4_122", "share_of_atoms": 0.175, "formation_energy_eV_per_atom": -1.764, "structure_is_from": "the Materials Project"}, {"formula": "Li4NiTeO6", "space_group": "C2", "share_of_atoms": 0.15, "formation_energy_eV_per_atom": -1.888, "structure_is_from": "OQMD"}, {"formula": "O2", "share_of_atoms": 0.05}], "energy_above_that_mixture_meV_per_atom": 29}, "notes_on_the_results": {"notes": ["Through its 6 O, Li shares a face with 1 Ni, edges with 3 Ni, and corners with 3 Ni and 6 Te. Through its 6 O, Ni1 shares a face with 1 Li, edges with 3 Te, and corners with 3 Li and 6 Ni (Ni–O–Ni 129 to 139°). Through its 6 O, Ni2 shares a face with 1 Te, edges with 3 Li, and corners with 6 Ni (Ni–O–Ni 129 to 139°) and 3 Te. Through its 6 O, Te shares a face with 1 Ni, edges with 3 Ni, and corners with 6 Li and 3 Ni.", "The relaxed crystal is itself among the listed phases, one from Alexandria.", "In its magnetic order, a distortion strains the crystal by up to 2.8% and shifts atoms by up to 0.07 Å, which is averaged out in the structure that is given. Before that averaging, Ni1 has 6 O at 1.89 to 2.11 Å; Ni2 has 6 O at 2.01 to 2.18 Å.", "Occupations of the d shells' natural orbitals, out of 1 for each spin, with U = 2.4 eV on Ni: Ni1, majority 1.00 × 3, 0.99, 0.65 and minority 1.00 × 2, 0.99, 0.31, 0.23; Ni2, majority 1.00 × 2, 0.99 × 2, 0.98 and minority 1.00, 0.99 × 2, 0.15, 0.13.", "The electrons with a U may settle in several states, and this is the lowest that a search found in this cell."]}, "run_times": {"relaxation_and_ground_state": ["The learned potential PET-OMat, first guess at the structure, which DFT may not use (10 atoms): 9 s on 4 vCPUs (Intel Xeon).", "r²SCAN+U single point, 16 runs: from 8 s (20 atoms, 24 k-points, spin-polarised, light settings) to 56 s (10 atoms, 98 k-points, spin-polarised) on 4 vCPUs, summing to 7.2 min.", "r²SCAN+U single point, 37 runs (spin-polarised): from 13 s (10 atoms, 216 k-points, light settings) to 1.9 min (40 atoms, 128 k-points, light settings) on 16 vCPUs, summing to 19 min.", "r²SCAN+U search for the lowest filling of the orbitals, 4 runs (spin-polarised, light settings): from 19 s (10 atoms, 25 k-points) to 36 s (10 atoms, 3×3×3 k-mesh) on 4 vCPUs (Intel Xeon), summing to 1.8 min.", "r²SCAN+U search for the lowest filling of the orbitals (20 atoms, 18 k-points, spin-polarised, light settings): 6 s on 16 vCPUs (Intel Xeon).", "r²SCAN+U relaxation, 9 runs (spin-polarised): from 14 s (10 atoms, 432 k-points, 6 steps) to 1.7 min (20 atoms, 90 k-points, 15 steps) on 16 vCPUs, summing to 8.4 min.", "r²SCAN+U single point (20 atoms, 196 k-points, spin-polarised, light settings): 28 s on 16 vCPUs (Intel Xeon).", "r²SCAN+U relaxation, 9 runs (spin-polarised): from 21 s (20 atoms, 90 k-points, 2 steps) to 1.8 min (20 atoms, 90 k-points, 8 steps) on 16 vCPUs (Intel Xeon), summing to 8.8 min.", "r²SCAN+U single point, 35 runs (spin-polarised): from 5 s (20 atoms, 24 k-points, light settings) to 4.6 min (10 atoms, 10×10×10 k-mesh) on 16 vCPUs (Intel Xeon), summing to 27 min.", "r²SCAN+U single point, 2 runs (10 atoms): 30 s (100 k-points, spin-polarised) and 33 s (294 k-points, light settings) on 4 vCPUs (Intel Xeon).", "r²SCAN+U single point with band energies, 3 runs (20 atoms, spin-polarised): from 36 s (192 k-points, bands at 44 k-points) to 82 s (192 k-points, bands at 304 k-points) on 16 vCPUs (Intel Xeon), summing to 2.6 min.", "r²SCAN+U+SOC single point with band energies (20 atoms, 60 k-points, bands at 13 k-points): 3.9 min on 16 vCPUs (Intel Xeon).", "Together these used 19 vCPU-hours."]}}